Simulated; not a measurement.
{"formula": "Cr7Mn", "space_group": "R-3m", "property": "electric field gradients and quadrupole couplings", "method": {"name": "r²SCAN", "program": "dft", "known_error": "In our tests on 74 crystals, none a known magnet or with a U, 83 quadrupole couplings lay typically 10% from the measured ones, but small ones can be far off, and in four salts with nearly degenerate d orbitals Fe's Mössbauer splittings were mostly 1.6 to 3 times too large."}, "notes": ["The gradients are for atoms at rest. Vzz is the tensor's principal value of largest size. A coupling is the size of eQVzz/h, for the isotope's tabulated quadrupole moment Q (Stone, IAEA, INDC(NDS)-0833, 2021). A site's number counts its element's sites in the structure's order.", "The gradients are those of the magnetic state, whose order, uneven filling of the orbitals or slight distortion can give a site a gradient or an asymmetry that the structure's symmetry forbids. Where it makes a site's atoms differ, the largest is given. An NQR line leaves out the hyperfine field of that order, which would split it.", "The remaining notes are on the crystal's structure and ground state.", "r²SCAN puts the magnetic metals Cr, Fe and Co too low in energy beside many of their compounds, so one that has been made can seem unstable, most of all where that element is among its competing phases.", "r²SCAN can give a metal moments that are too large, or that the real one lacks, and can choose the wrong order.", "r²SCAN's large moments on Cr made several metals' volumes over 5% too large in our tests."], "caution": "Some of these results are doubtful; see the notes after them.", "structure": {"cell": {"a": 8.421, "c": 10.315}, "sites": [["Cr", "6c", 0, 0, 0.1243], ["Cr", "18h", 0.167, 0.833, 0.4585], ["Cr", "18h", 0.1662, 0.8338, 0.9581], ["Mn", "6c", 0, 0, 0.3739]], "relaxed_in": "r²SCAN", "starting_structure": "a calculated one from the Alexandria database"}, "values": {"sites": {"Cr1": {"Vzz_1e21_V_per_m2": 0.14, "asymmetry": 0.0, "isotope": "53Cr", "quadrupole_coupling_size_MHz": 0.496, "highest_NQR_line_MHz": 0.248}, "Cr2": {"Vzz_1e21_V_per_m2": 0.26, "asymmetry": 0.36, "isotope": "53Cr", "quadrupole_coupling_size_MHz": 0.945, "highest_NQR_line_MHz": 0.483}, "Cr3": {"Vzz_1e21_V_per_m2": 0.17, "asymmetry": 0.05, "isotope": "53Cr", "quadrupole_coupling_size_MHz": 0.603, "highest_NQR_line_MHz": 0.302}, "Mn": {"Vzz_1e21_V_per_m2": 0.2, "asymmetry": 0.0, "Vzz_axis": "along c (along its bonds to Cr and Mn)", "isotope": "55Mn", "quadrupole_coupling_size_MHz": 1.61, "highest_NQR_line_MHz": 0.482}}}, "ground_state": {"method": "r²SCAN", "program": "dft", "energy_above_hull_meV_per_atom": 18, "magnetic_order": "antiferromagnetic"}, "notes_on_the_results": {"notes": ["By Löwdin's projections, Mn's d orbitals hold 5.59 electrons, and dxy + dx²−y² − (dxz + dyz)/2 − dz² is +0.01, with z along the axis of Vzz. These counts move charge from anions to cations, so they compare only between sites with like neighbours, and to about 0.03 electron. A positive imbalance makes Vzz more positive, but uneven p orbitals, which aren't counted, often outweigh it.", "At Cr1, Cr2 and Cr3, a coarser mesh of k-points may change the gradient by up to a quarter, or by 0.04 × 10²¹ V/m² where it is small."]}, "run_times": {"this_property": ["r²SCAN single point with electric field gradients, 2 runs (16 atoms, spin-polarised): 67 s (500 k-points) and 1.8 min (1,024 k-points) on 16 vCPUs (AMD EPYC).", "r²SCAN single point (16 atoms, 500 k-points, spin-polarised): 1.8 min on 16 vCPUs (AMD EPYC).", "Together these used 76 vCPU-minutes."]}}